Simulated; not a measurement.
{"formula": "BiMnO3", "space_group": "P2_1/c", "property": "band gap", "method": {"name": "HSE06, without phonons or spin–orbit coupling, but for the values that name the coupling", "program": "dft", "known_error": "In our tests on 44 magnetic insulators of 3d metals, HSE06 missed the measured gap, mostly an edge of absorption, by 0.7 eV on average, and was usually too wide."}, "notes": ["The least direct gap is taken within one spin.", "HSE06's band edges were sought on its k-mesh, at points where the ground state's bands lie at or near their edges, and where its own levels pointed to a narrower gap. So a place that symmetry doesn't fix is usually taken from those bands, and is only rough.", "HSE06 can hold up moments and open a false gap in a compound that is really a metal, as many with one d electron or a mixed valence are.", "That is with the moments along c, and is only an estimate, since a magnet's band edges may be other states in the two methods.", "Coordinates of k are in the reciprocal axes of the conventional cell.", "The remaining notes are on the crystal's structure and ground state.", "r²SCAN+U can choose the wrong magnetic order, or give one to a crystal that really has none."], "caution": "The crystal's structure or ground state is in some doubt; see the notes after the results.", "values": {"band_gap_eV": 1.65, "gap_type": "indirect, but nearly direct", "valence_top_at": "near k = (0, 0.29, 0)", "conduction_bottom_at": "zone-boundary point k = (0, 0.5, 0)", "least_direct_gap_eV": 1.67, "least_direct_gap_at": "near k = (0.07, 0.36, 0.03)", "band_gap_with_spin_orbit_eV": 1.64, "sizes_of_the_largest_moments_within_atomic_spheres_μB": {"Mn": 3.41}}, "measured": ["Measured on BiMnO3 (monoclinic distorted perovskite, C2/c): band gap 0.9 eV (powder, soft X-ray emission and absorption).", "Measured on BiMnO3 (monoclinic perovskite, C2): ordered moment 3.2 μB (for Mn, 20 K, neutron powder diffraction)."], "structure": {"cell": {"a": 9.684, "b": 5.521, "c": 9.898, "beta": 111.13}, "sites": [["Bi", "4e", 0.1133, 0.0328, 0.3755], ["Bi", "4e", 0.3775, 0.0247, 0.1412], ["Mn", "2a", 0, 0, 0], ["Mn", "2d", 0.5, 0, 0.5], ["Mn", "4e", 0.253, 0.0218, 0.7416], ["O", "4e", 0.1016, 0.6706, 0.106], ["O", "4e", 0.1315, 0.0663, 0.8915], ["O", "4e", 0.1426, 0.1766, 0.1617], ["O", "4e", 0.3369, 0.0584, 0.5608], ["O", "4e", 0.39, 0.7367, 0.3289], ["O", "4e", 0.4173, 0.2452, 0.3404]], "relaxed_in": "r²SCAN+U (U = 1.7 eV on Mn)", "starting_structure": "a calculated one from the Materials Project"}, "ground_state": {"method": "r²SCAN+U", "program": "dft", "energy_above_hull_meV_per_atom": 22, "band_gap_eV": 0.36, "band_gap_with_spin_orbit_eV": 0.35, "magnetic_order": "ferromagnetic"}, "notes_on_the_results": {"notes": ["At their nearest, the two edges' k-points lie 0.24 Å⁻¹ apart.", "Both edges belong to the majority spin.", "The gap with spin–orbit coupling is HSE06's, less the 0.01 eV that the coupling takes from the gap in r²SCAN+U on this structure.", "The coupling changes the ground state's gap by at most a third, and on average narrows its direct gaps by under a third of the least one, so the bands are taken not to be inverted by it.", "The remaining notes are on the crystal's structure and ground state.", "The ground state's band edges weren't searched for again with spin–orbit coupling, so its gap with that may be too wide."]}, "run_times": {"this_property": ["HSE06 single point with band energies (40 atoms, 16 k-points, bands at 3 k-points, spin-polarised): 53 s on 32 vCPUs (AMD EPYC)."]}}